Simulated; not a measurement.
{"formula": "MgSnO3", "space_group": "R-3", "property": "point defect", "of": {"defect": "interstitial Mg"}, "method": {"name": "HSE06 supercell at one k-point, with the atoms held where r²SCAN left them after a search in PBEsol, and corrected for its size", "program": "VASP 6.6.1, with our DFT code for the band gap and the permittivities, and pydefect 0.10.1 for the correction", "known_error": "This sort of defect wasn't checked systematically, but donors' levels deeper than 0.1 eV were 0.3 eV from measured ones on average, and anion vacancies' 0.5 eV."}, "notes": ["Charges from +2 to 0 were calculated, in a supercell of 80 atoms whose images lie 10.5 Å apart. There, at one mean-value k-point, away from Γ, VASP relaxed six defect structures with PBEsol, and then, with r²SCAN, the best at each charge that the defect held. A relaxation stops, often at its first step in the second functional, once it is predicted to gain under 4 meV more in the first or 8 meV in the second, and that gain is counted. One that runs out of steps may have up to 50 meV left. The size correction (after Kumagai and Oba) uses a static permittivity of 9.7 to 10.4 by axis.", "Only its likeliest places were calculated, so a lower one may have been missed. Only the nearest neighbours are listed, so longer bonds may be left out.", "The remaining notes are on the crystal's structure and ground state.", "The gap in r²SCAN is typically 20 to 30% too narrow, by our tests."], "caution": "Some of these results are doubtful; see the notes after them.", "values": {"host_band_gap_eV": 4.51, "stable_charges": [2, 1, 0], "further_charges_may_be_stable": true, "transition_levels": [{"charges": "+2/+1", "above_valence_band_eV": 4.33, "below_conduction_band_eV": 0.18, "kind": "shallow donor"}, {"charges": "+1/0", "above_valence_band_eV": 4.47, "below_conduction_band_eV": 0.04, "kind": "shallow donor"}]}, "structure": {"cell": {"a": 5.265, "c": 14.102}, "sites": [["Mg", "6c", 0, 0, 0.1435], ["Sn", "6c", 0, 0, 0.3523], ["O", "18f", 0.0056, 0.3031, 0.2512]], "relaxed_in": "r²SCAN", "starting_structure": "a calculated one from the Materials Project"}, "ground_state": {"method": "r²SCAN", "program": "our DFT code", "energy_above_hull_meV_per_atom": 9, "magnetic_order": "none"}, "notes_on_the_results": {"notes": ["VASP then ran HSE06 on two of the defect's structures and on the perfect cell, with the atoms held. Those are the states that were stable in r²SCAN or might become so, and the hybrid hasn't tested any other charge. The valence-band top is the perfect cell's highest level, moved by r²SCAN's step from its k-point to the true top, and the gap of 4.5 eV is HSE06's by our DFT code. These values leave out spin–orbit coupling, which hardly changes the ground state's gap.", "As the Fermi level rises through the gap, the defect's charge goes from +2 to +1, then 0. (+2/+1) is shallow: no deeper state of its electron was found, and a hydrogen-like model with a calculated band mass of 0.32 free-electron masses binds it by roughly 0.18 eV. (+1/0) is shallow: no deeper state of its electron was found, and a hydrogen-like model with a calculated band mass of 0.32 free-electron masses binds it by roughly 0.044 eV. No negative state was found to be stable in the gap.", "Counting from the valence-band top, the study from r²SCAN's energies, in the same gap, has (+2/+1) at 4.32 eV; (+1/0) not settled. That study's energy at a charge of +1 isn't plain r²SCAN's, whose self-interaction tends to spread a carrier. The trapped electron's energy is taken from its orbital, as calculated in the same structure without that carrier. Not all of that study's levels are settled.", "At a charge of +2, it has 6 O at 2.07 Å and 2 Sn at 2.51 Å.", "No run was made at a negative charge, since the search stops where PBEsol shows no level of the defect's own for more electrons, so such a state isn't ruled out.", "A shallow level's depth isn't the hybrid's own, since the model takes its mass and permittivity from the study in r²SCAN. HSE06 often makes so wide a gap too narrow, by a few tenths of an eV or, in the widest, by over 2 eV, so levels may lie further from one edge or both than is given, and one just inside the true gap may be missed."]}, "run_times": {"this_property": ["Our DFT code, r²SCAN single point (10 atoms, 98 k-points): 7 s on 4 vCPUs (Intel Xeon Platinum 8259CL).", "Our DFT code, HSE06 single point with band energies (10 atoms, 4×4×4 k-mesh, bands at 2 k-points): 11 s on 16 vCPUs (AMD EPYC).", "Our DFT code, r²SCAN single point with band energies (10 atoms, 196 k-points, bands at 4 k-points): 7 s on 4 vCPUs (Intel Xeon Platinum 8488C).", "Our DFT code, r²SCAN DFPT Γ-point phonons, permittivity and Born charges with their ground state (10 atoms, 98 k-points, further k-points of its own for the field's response): 9 s on 16 vCPUs (AMD EPYC).", "pydefect, finite-size charge corrections, 10 runs: 2 to 5 s each on 4 vCPUs (AMD EPYC), summing to 28 s.", "Its runs, timed or not, include those on the perfect crystal, and the semilocal search for the defect's structures."]}}